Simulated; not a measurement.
{"formula": "LiSbF6", "space_group": "R-3", "property": "point defect", "of": {"defect": "interstitial H"}, "method": {"name": "r²SCAN supercell at one k-point, searched from several starting structures in PBEsol, corrected for its size, and set against HSE06's band edges", "program": "VASP 6.6.1, with our DFT code for the band edges and the permittivity, and pydefect 0.10.1 for the correction", "known_error": "Hydrogen's levels were 0.07 eV from measured ones on average in eight semiconductors, though in wide gaps it came out deep where a shallow state is also seen; formation energies were 0.5 eV off for Schottky and Frenkel pairs, nearly all in halides, and a like calculation of neutral oxygen vacancies was 0.8 eV off."}, "notes": ["Charges from +1 to −1 were calculated, in a supercell of 64 atoms whose images lie 10.2 Å apart. There, at one mean-value k-point, away from Γ, VASP relaxed ten defect structures with PBEsol, and then, with r²SCAN, the best at each charge that the defect held. A relaxation stops, often at its first step in the second functional, once it is predicted to gain under 4 meV more in the first or 8 meV in the second, and that gain is counted. One that runs out of steps may have up to 50 meV left. The size correction (after Kumagai and Oba) uses a static permittivity of 4.7 to 5.2 by axis.", "The remaining notes are on the crystal's structure and ground state.", "The gap of a halide in r²SCAN is typically 25 to 35% too narrow, by our tests."], "caution": "The crystal's structure or ground state is in some doubt; see the notes after the results.", "values": {"host_band_gap_eV": 7.76, "stable_charges": [1, 0, -1], "transition_levels": [{"charges": "+1/0", "above_valence_band_eV": 5.88, "below_conduction_band_eV": 1.88}, {"charges": "0/-1", "above_valence_band_eV": 6.33, "below_conduction_band_eV": 1.43}], "formation_energy_with_fermi_level_at_valence_band_top_eV": {"+1": -3.7, "0": 2.18, "-1": 8.51}, "formation_energy_with_fermi_level_in_mid_gap_eV": 0.18, "growth_for_these_energies": {"favours_the_defect": "most", "chemical_potentials_from_elements_at_0_K_eV": {"H": -0.71}, "in_equilibrium_with": ["H₂ gas at 1000 K and 1 bar"]}, "unpaired_electrons": {"+1": 0, "0": 1, "-1": 0}, "capture_of_a_carrier": {"charge_before": 0, "captures": "hole", "zero_phonon_line_eV": 5.88, "relaxation_energy_eV": 2.28, "mean_phonon_energy_meV": 71, "huang_rhys_factor": 31.9, "classical_barrier_to_nonradiative_capture_eV": 1.43, "emission_peak_if_radiative_eV": 3.6, "emission_width_at_300_K_eV": 1.01}}, "structure": {"cell": {"a": 5.09, "c": 13.609}, "sites": [["Li", "3a", 0, 0, 0], ["Sb", "3b", 0, 0, 0.5], ["F", "18f", 0.0113, 0.3856, 0.2471]], "relaxed_in": "r²SCAN", "starting_structure": "a calculated one from the Materials Project"}, "ground_state": {"method": "r²SCAN", "program": "our DFT code", "energy_above_hull_meV_per_atom": 0, "magnetic_order": "none"}, "notes_on_the_results": {"notes": ["Aligned by the mean electrostatic potential, HSE06's valence-band top lies 1.16 eV below r²SCAN's, and its conduction-band bottom 0.48 eV above r²SCAN's, whose gap is 6.12 eV with the supercell's settings. These values leave out spin–orbit coupling, which hardly changes the ground state's gap. Unless it is said below, a deep level stays put while those edges move, so its depth changes by that edge's shift.", "At a charge of +1, it has 2 F at 1.14 to 1.18 Å. At a charge of 0, with one unpaired electron and 39% of the atoms' spin on one Sb, it has 1 F at 0.98 Å. At a charge of −1, it has 1 F at 0.97 Å, and one F atom has moved 0.8 Å off its site.", "At a charge of 0 the defect can capture a hole from the valence-band top, which frees 5.88 eV. The atoms then move, by 3.7 amu^½ Å in mass-weighted distance, and give 2.28 eV to phonons, so the emission peaks at 3.60 eV. Of that relaxation, 0.54 eV is the correction for the cell's size, mostly for the ions' polarisation beyond it. The motion and its forces are only those within the cell. By the forces that set off that motion, the phonons' mean energy is 71 meV, and so the Huang–Rhys factor is 32. That makes the band 0.95 eV wide at half its height in the cold, and 1.01 eV at 300 K. The two states' parabolas cross 1.4 eV up, which is the classical barrier to capture without light. Any error in HSE06's gap passes into these energies. Stiff modes rule the phonons' mean energy, so the Huang–Rhys factor is a lower bound. The hole is taken from its band's edge, though by this method it first traps itself in this crystal, by 1.75 eV, which would lower the zero-phonon line by as much. In our tests in GaN, this method's emission peaks were 0.15 to 0.9 eV too low.", "In r²SCAN the lowest state at a charge of −1 came from the proton's own structure, and lies 0.52 eV below the best from the other starting structures.", "H₂ is taken as no richer than at 1000 K and 1 bar, and all else is at 0 K. Steam and hydrogen's other gaseous compounds are counted only as solids at 0 K, so in a crystal that hydrogen reduces easily the true formation energy is higher. With the Fermi level less than 3.70 eV above the valence-band top its energy is below zero, so it would form until it had pushed the Fermi level back.", "By this method, the last electron at a charge of −1 is bound hardly more deeply, if at all, than one that traps itself in the perfect crystal, which gains 1.34 eV with its self-interaction avoided. So it may belong or pass to the host, and that charge may not be stable. Only its likeliest places were calculated, so a lower one may have been missed. Only the nearest neighbours are listed, so longer bonds may be left out. HSE06 often makes so wide a gap too narrow, by a few tenths of an eV or, in the widest, by over 2 eV, so levels may lie further from one edge or both than is given, and one just inside the true gap may be missed. The edges' error also passes into the formation energies of charged states, and of those with a shallow or localised carrier.", "The remaining notes are on the crystal's structure and ground state.", "Learned potentials relaxed some other structures of this formula and put them higher, and DFT didn't calculate them, so one may still be lower."]}, "run_times": {"this_property": ["Our DFT code, r²SCAN single point (8 atoms, 98 k-points): 5 s on 4 vCPUs (AMD EPYC).", "Our DFT code, HSE06 single point with band energies (8 atoms, 4×4×4 k-mesh, bands at 1 k-point): 11 s on 16 vCPUs (AMD EPYC).", "Our DFT code, r²SCAN single point with band energies (8 atoms, 6×6×6 k-mesh, bands at 4 k-points): 4 s on 4 vCPUs (AMD EPYC).", "Our DFT code, r²SCAN DFPT Γ-point phonons, permittivity and Born charges with their ground state (8 atoms, 98 k-points, further k-points of its own for the field's response): 11 s on 16 vCPUs (AMD EPYC).", "pydefect, finite-size charge corrections, 13 runs: 2 to 3 s each on 4 vCPUs (AMD EPYC), summing to 29 s.", "Its runs, timed or not, include those on the perfect crystal, and any on an element, but not those behind its hull of competing phases."]}}